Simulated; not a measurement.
{"title": "Diffusion of Mo through Ti₂AlC, by Al vacancies", "series": ["Guests in Ti₂AlC, on the Al site", "Mo in conducting carbides, on a metal's site"], "method": "Plane-wave PAW DFT in our DFT code, in a neutral periodic cell of the ideal crystal, of fixed size, at 0 K, with no zero-point energy or spin–orbit coupling. The learned potential PET-OMat-S 1.0 proposed starting structures, and gives none of the values. r²SCAN relaxed them with quicker settings: a 2×2×2 k-mesh, a smearing of 0.2 eV, coarser grids, larger cores for a host's late metals, and plane waves that fade out around 390 eV. r²SCAN's energies are single points at those structures, on a 6×6×5 mesh (interpolated from a coarser one) with that cutoff at 450 eV and a search for lower electronic and magnetic states, and are extrapolated from a smearing of 0.1 eV to none. PBEsol, RPBE and optB86b-vdW gave single points on the coarse mesh, with spin only where r²SCAN has moments and with those structures stretched to each one's own lattice, and take r²SCAN's correction for the mesh. HSE06 did likewise at r²SCAN's lattice, for r²SCAN's lowest form and highest saddle alone, though a hybrid on so coarse a mesh is unreliable in a conductor.", "search": "The potential found 10 forms and tried 32 paths between them. r²SCAN then made 6 relaxations, screened the saddles that could matter by single points, and made 3 climbing-image elastic bands, from bent starts. No saddle's vibrations were calculated. The search allows one vacancy, within 6.1 Å of the guest, and at most one host atom on a wrong site, so it leaves out clusters of vacancies. This is diffusion through the perfect lattice, while in a real film grain boundaries are often much faster.", "definitions": "The migration barrier is the highest saddle of the lowest path found on which the guest can travel without end, over the defect's lowest form. The pair has to travel as a whole, so the vacancy must also get round the guest, or leave it and come back. A binding energy is positive where the two attract. The activation energies are the highest saddle over the lone guest on its site, with and without the cost of making the vacancy, and hold at low temperature while few guests are paired. But where a vacancy costs less than the binding energy, most guests on these sites are paired in equilibrium, so the one with equilibrium vacancies counts from the pair, and equals the migration barrier. Clusters aren't allowed for. A guest that prefers another sort of site has to pay that difference too. A removed host atom joins its own pure element (hexagonal close-packed Ti; face-centred cubic Al; diamond), so energies for different sites aren't for one equilibrium. A relaxation volume is by how much the defect would swell the crystal at a fixed shape (which the bulk modulus also assumes), and directions are on the conventional cell's three axes.", "known_errors": "Against measurements, the main method's activation energies with equilibrium vacancies, taken at a pure element's chemical potential or midway between the two and not at these records' narrower limits, were 51% off on average (2.25 eV, and at worst 101% too high, for Mo in MoSi₂) for 10 cases in TiC, ZrC, NbC, NiAl, MoSi₂, TiSi₂, CoSi₂ and TiN, and 9 were too high. That misses our mark for the values. The other functionals erred alike. The cell's size and the search's limits explain a part. The rest, which wasn't tested, is probably that real samples are off stoichiometry, and diffuse by clusters of defects or along boundaries. So diffusion in a real film may be many decades faster. The barrier wasn't checked apart from the other terms. In tests, a final mesh 1.6 times as dense moved 9 barriers by 0.01 eV on average (0.4% of their size, and 0.03 eV at most), and 21 vacancies' formation energies by 0.03 eV on average (1.4% of their size, and 0.13 eV at most). Cells of twice the size moved 14 barriers by 0.09 eV on average (3.0% of their size, and 0.39 eV at most), and 12 vacancies' formation energies by 0.07 eV on average (2.3% of their size, and 0.29 eV at most). VASP in our DFT code's place moved 7 barriers by 0.01 eV on average (0.3% of their size, and 0.02 eV at most), and 4 vacancies' formation energies by 0.01 eV on average (0.3% of their size, and 0.02 eV at most). The search can miss a lower path or form. Of 53 routes that a test searched again, twice as hard and with other potentials, 4 ended with a saddle or a resting form over 0.1 eV lower, and 2 with one that much higher, by up to 23% of the barrier. Binding energies are less sure in proportion. The denser mesh moved 7 of them by 0.03 eV on average (9% of their size, and 0.06 eV at most), and the larger cells moved 10 by 0.04 eV (10%, and 0.14 eV at most).", "doubts": ["Some of these results are doubtful; see the notes after them."], "host": {"name": "Ti₂AlC", "structure": "layered MAX phase", "space_group": "P6_3/mmc (194)", "r²SCAN lattice constants, Å": [3.055, 3.055, 13.717], "r²SCAN bulk modulus, GPa": 147, "supercell": "128 sites, at least 12.22 Å from their images", "formation energy, eV per atom": {"r²SCAN": -0.83, "PBEsol": -0.77, "RPBE": -0.74, "optB86b-vdW": -0.77}, "r²SCAN mean Bader charges, e": {"Ti": 1.45, "Al": -0.82, "C": -2.07}}, "values": {"migration barrier, eV": {"r²SCAN": 0.93, "PBEsol": 0.87, "RPBE": 0.81, "optB86b-vdW": 0.82, "HSE06": 1.01}, "vacancy's formation energy, eV": {"against pure Al": {"r²SCAN": 3.05, "PBEsol": 3.01, "RPBE": 2.76, "optB86b-vdW": 3.0}}, "activation energy with equilibrium vacancies, eV": {"against pure Al": {"r²SCAN": 3.83, "PBEsol": 3.76, "RPBE": 3.46, "optB86b-vdW": 3.7}}, "binding energy of the lowest pair, eV": {"r²SCAN": 0.14, "PBEsol": 0.13, "RPBE": 0.11, "optB86b-vdW": 0.11}, "activation energy at a fixed concentration of vacancies, eV": {"r²SCAN": 0.78, "PBEsol": 0.75, "RPBE": 0.7, "optB86b-vdW": 0.71}, "r²SCAN binding energy of a pair 5.29 Å apart, eV": 0.14, "the path's highest hop that moves the guest": {"in which": "the guest moves 3.69 Å", "its top over the lowest pair, eV": {"r²SCAN": 0.74, "PBEsol": 0.63, "RPBE": 0.63, "optB86b-vdW": 0.59}}, "directions": "That barrier is for travel within the (0 0 1) plane or any equivalent. No way in all three dimensions was established. A vacancy that goes further than 6.1 Å from the guest wasn't tried, and might open more directions at that barrier.", "agreement": "r²SCAN, PBEsol, RPBE and optB86b-vdW put the migration barrier from 0.81 to 0.93 eV, a spread of 13% of r²SCAN's value."}, "rates": {"about": "Each is log₁₀ of a rate in s⁻¹, as ν exp(−E/kT) with that functional's energy. ν is 4 THz, the frequency in a sine-shaped well of the limiting hop's r²SCAN height, length and mass. That leaves out the entropy and the number of equivalent hops, which can add two or more decades, and an error of 0.1 eV is 0.75 decades at 400 °C.", "one pair's passages over the highest saddle": {"100 °C": {"r²SCAN": 0.1, "PBEsol": 0.8, "RPBE": 1.6, "optB86b-vdW": 1.6}, "400 °C": {"r²SCAN": 5.7, "PBEsol": 6.1, "RPBE": 6.5, "optB86b-vdW": 6.5}, "800 °C": {"r²SCAN": 8.3, "PBEsol": 8.5, "RPBE": 8.8, "optB86b-vdW": 8.8}}}, "the lowest form, in r²SCAN": {"form": "The guest is on a site of Al, 0.33 Å from its centre. Empty site: Al (5.6 Å from the guest).", "guest's nearest atoms' distances, Å": {"Ti": [2.76, 2.76, 2.77, 2.77, 3.07, 3.07], "Al": [2.79, 2.8, 3.04, 3.06, 3.18, 3.19]}, "guest's Bader charge, e": -1.44, "guest's Bader volume, Å³": 26.3, "guest's moment, μB": 0.02, "relaxation volume, Å³": -3.2, "atoms around the guest (x y z from it, Å)": "Ti -0.29 1.56 -2.26; Ti -0.29 1.56 2.26; Ti 1.22 -1.05 2.26; Ti 1.22 -1.05 -2.26; Al 1.23 2.51 0.00; Al 2.80 -0.22 0.00; Al -1.78 2.46 0.00; Al 1.25 -2.80 0.00; Ti -1.78 -1.04 2.27; Ti -1.78 -1.04 -2.27; Al -3.18 -0.13 0.00; Al -1.68 -2.71 0.00"}, "the highest saddle, in r²SCAN": {"on a hop in which": "an atom of Al moves 3.2 Å", "that atom's nearest atoms' distances, Å": {"Al": [2.58, 2.95], "Ti": [2.67, 2.68, 3.02, 3.02, 3.07, 3.08]}, "guest's nearest atoms' distances, Å": {"Ti": [2.72, 2.72, 2.78, 2.78, 3.09, 3.09], "Al": [2.77, 2.8, 3.03, 3.1, 3.19]}, "guest's moment, μB": -0.02, "relaxation volume, Å³": -1.2, "atoms around the guest (x y z from it, Å)": "Ti 0.32 1.50 2.25; Ti 0.32 1.50 -2.25; Al -1.24 2.48 0.00; Ti -1.20 -1.12 -2.25; Ti -1.20 -1.12 2.25; Al -2.78 -0.28 0.00; Al 1.77 2.45 0.00; Ti 1.83 -1.11 -2.23; Ti 1.83 -1.11 2.23; Al -1.25 -2.84 0.00; Al 3.19 0.05 0.00"}, "path": {"about": "Energies here are r²SCAN's with the quicker settings, over form A, which is the lowest with the final ones. These hops can be repeated without end, and each round advances the guest by 2.65 Å along [1 2 0] on average.", "forms": {"A": {"energy, eV": 0.0, "form": "The guest is on a site of Al, 0.33 Å from its centre. Empty site: Al (5.6 Å from the guest)."}, "B": {"energy, eV": 0.03, "form": "The guest is on a site of Al, 0.34 Å from its centre. Empty site: Al (3.4 Å from the guest)."}}, "hops": [{"from": "A", "to": "B", "in which": "an atom of Al moves 3.2 Å", "top, eV": 0.93}, {"from": "B", "to": "B", "in which": "the guest moves 3.69 Å", "top, eV": 0.76}, {"from": "B", "to": "B", "in which": "an atom of Al moves 3.12 Å", "top, eV": 0.6}, {"from": "B", "to": "A", "in which": "an atom of Al moves 3.2 Å", "top, eV": 0.93}]}, "notes_on_the_results": {"doubts": ["A host atom's hop limits the path, and atoms can take wrong sites well under its top. Cycles with two host atoms on wrong sites weren't tried, so the barrier is an upper bound."]}, "run_times": ["r²SCAN relaxation of the perfect supercell, in our DFT code (128 atoms): 74 s on 16 vCPUs (AMD EPYC).", "r²SCAN single points at the full cutoff, on the fine mesh with a search for lower electronic states, and on the coarse mesh, in our DFT code, 7 runs (127 to 128 atoms): 404 to 1,641 s each on 32 vCPUs (AMD EPYC).", "single points in PBEsol, RPBE, optB86b-vdW, in our DFT code, 4 runs (127 to 128 atoms): 131 to 3,286 s each on 8 vCPUs (AMD EPYC, Intel Xeon).", "relaxations of a reference crystal or molecule in each functional, in our DFT code, 10 runs (1 to 8 atoms): 5 to 40 s each on 8 vCPUs (AMD EPYC).", "a search for forms and paths with the learned potential PET-OMat-S 1.0, which only proposes structures (127 atoms): 760 s on 8 vCPUs (AMD EPYC).", "a stretch of the search for the lowest path, which is many r²SCAN relaxations and elastic bands, in our DFT code, 4 runs (127 atoms): 2 to 6,426 s each on 16 vCPUs (AMD EPYC).", "single points in HSE06, in our DFT code (127 atoms): 301 s on one H100.", "a search for single sites' forms with the learned potential PET-OMat-S 1.0, which only proposes structures, 2 runs (127 to 128 atoms): 71 to 171 s each on 4 vCPUs (AMD EPYC, Intel Xeon).", "r²SCAN relaxations of one site, in our DFT code, 2 runs (127 to 128 atoms): 98 to 1,094 s each on 8 vCPUs (AMD EPYC, Intel Xeon)."]}